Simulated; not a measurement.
{"material": "amorphous SiO₂/largely crystalline HfO₂ with an oxide layer of 50% Mo and 50% P", "family": "dipole layers between amorphous silica and largely crystalline hafnia", "design": {"dopant": "Mo", "codopant": "P", "share": 50}, "added_cations_1e14_per_cm2": {"Mo": 3.63, "P": 3.63}, "method": "Learned potentials made this structure. NEP89 quenched the two films, and PET-MAD relaxed them, and then, with every mass set to 25 u, melted the middle of the stack at 5000 K, held it at 3200 K for 4.5 ps, cooled it to 1400 K in 9 ps and then to 100 K, and relaxed it. r²SCAN at 500 eV (PAW, Γ point, dipole correction) then relaxed it for up to 12 steps, towards 0.12 eV/Å. Atoms tagged 0 stayed where the potentials put them, and those tagged 2 moved as one body. The undoped stacks' and crystalline oxides' values were calculated beforehand in the DFT code, with the same PAW files. A threshold shift is the vacuum step of a blank, which is the same stack with a layer of HfO₂, less this stack's. In trials with P alone, no chain of bonds joined the silica to the hafnia in 3 of 16 cells. The shift of such a cell is that of two separate faces with the oxide between them, and not of a bonded gate stack.", "check_against_measurements": "This method missed its check: for six elements, differences between mean shifts were 0.32 V off, where 0.25 was allowed and predicting no change gives 0.44. That supports a large change's direction, and not its size. The other quantities are unchecked. No measured shift was compared for Mo. No measured shift was compared for P.", "limits": "There is no silicon channel, gate metal or fixed charge, and the layer was put at the interface by hand. The potentials have no explicit long-range electrostatics. PET-MAD's energies favour large dipoles more than r²SCAN's do, so it probably exaggerates differences between layers. The slab's free faces can set its gap. The melt's height is fixed by an assumed volume for each oxide, which the added thickness mostly repeats.", "note": "This is one small glass. Its step scatters from glass to glass by 0.6 to 1.2 V, depending on the layer, so only the mean of many is a prediction. A state's shares are as the DFT code divides it among the atoms, and another division would give other shares.", "zero_of_the_shifts": "The blank only adds HfO₂ to HfO₂, which should shift nothing, yet its vacuum step lies 0.26 ± 0.05 V from that of the stack with no layer, for an unknown cause. So the zero of these shifts is unsure by about that much, and those from the blank were mostly more negative than the measured ones.", "threshold_shift_of_all_cells_V": {"mean": -0.335, "standard_error": 0.084, "cells": 124, "mean_from_the_stack_with_no_layer": -0.061}, "r2SCAN": {"vacuum_step_hafnia_less_silica_eV": -2.03, "slab_gap_eV": 1.539, "highest_filled_state_shares": {"O": 0.94, "Si": 0.0, "Hf": 0.02, "Mo": 0.0, "P": 0.04}, "lowest_empty_state_shares": {"O": 0.4, "Si": 0.0, "Hf": 0.01, "Mo": 0.57, "P": 0.01}, "threshold_shift_V": 0.172, "largest_force_left_eV_per_angstrom": 0.071, "dopants": {"Mo": {"effective_coordination_number": 4.44, "oxygen_bond_angstrom": 1.831, "share_of_its_oxygens_on_Si": 0.0, "share_of_its_oxygens_on_Hf": 0.7}, "P": {"effective_coordination_number": 3.9, "oxygen_bond_angstrom": 1.538, "share_of_its_oxygens_on_Si": 0.2, "share_of_its_oxygens_on_Hf": 0.47}}, "Si_O_Si_bridges": 47, "oxygens_on_one_Si": 3, "O_O_bonds": 0}, "structure_from_the_learned_potentials": {"cell_angstrom": [10.5, 10.5, 31.0], "elements": "O O Si O Si O O O O O Si Si O O O O O O O Si O O Si O O O O O Si O O O O Si O Si O Si O O Si O O O Si O O O Si O Si Si Si Si Si O O O O O O O O O Si Si Si Si O Si O Si Hf O O O Hf Hf O O O O O O Hf Hf O O O O O O O O O O O O O O O Hf Hf O O Hf Hf O O Hf Hf O O O Hf O O Hf Hf Hf O Hf O O O O O Hf O O Hf Hf O Hf O O O O Hf Hf O O Hf Hf O Mo P O O O O O O O Mo O O O O P O O O O O O Mo Mo O P O O O P", "tags": "000100110111100000111011001101010000010101100100101111111100111110000000112212212121222121111221222222112111122221221122112121122211211112121112111111111111111111111111111111", "positions_angstrom": [[3.497, 2.172, 6.466], [4.709, 10.22, 8.793], [0.591, 2.062, 8.828], [7.619, 2.663, 9.581], [2.102, 1.363, 6.476], [1.678, 7.81, 5.369], [0.728, 2.165, 10.413], [3.842, 4.05, 12.63], [9.574, 1.588, 8.485], [8.849, 0.443, 10.592], [6.849, 4.024, 9.943], [9.122, 5.279, 11.516], [5.557, 3.735, 10.836], [1.025, 2.388, 5.811], [9.637, 4.157, 6.559], [4.038, 8.484, 6.021], [7.383, 0.137, 8.435], [5.687, 0.768, 6.626], [4.858, 7.538, 10.944], [2.644, 4.911, 12.008], [10.151, 5.918, 10.408], [10.448, 8.305, 9.101], [4.812, 1.048, 9.857], [7.684, 5.079, 10.831], [1.365, 6.654, 7.749], [8.922, 6.267, 8.18], [8.329, 7.797, 10.427], [2.349, 7.908, 10.018], [2.509, 8.99, 6.127], [9.272, 9.225, 12.507], [2.26, 10.498, 5.601], [3.751, 1.799, 10.904], [4.19, 7.248, 8.397], [8.236, 1.189, 9.303], [9.948, 6.637, 5.834], [6.011, 10.142, 7.768], [7.526, 5.428, 6.14], [3.699, 7.014, 9.954], [5.747, 3.474, 6.541], [5.008, 9.816, 12.349], [4.978, 2.168, 7.081], [8.991, 6.493, 12.617], [9.485, 3.779, 11.98], [4.911, 2.234, 8.724], [9.001, 5.64, 6.688], [6.863, 8.009, 12.617], [5.216, 6.1, 6.501], [1.629, 1.094, 8.025], [0.248, 2.771, 11.825], [0.963, 3.523, 8.188], [5.311, 8.264, 12.308], [9.441, 7.079, 9.473], [6.034, 0.604, 12.661], [4.629, 2.875, 11.832], [8.389, 7.917, 12.063], [3.139, 5.582, 10.594], [2.326, 6.197, 13.067], [1.355, 5.503, 18.186], [6.573, 4.87, 8.594], [2.074, 9.091, 7.679], [7.652, 0.7, 12.881], [6.086, 0.845, 10.852], [10.244, 1.401, 12.627], [4.779, 6.836, 18.133], [9.046, 0.336, 12.177], [6.244, 4.941, 6.987], [4.938, 7.596, 7.029], [1.471, 7.997, 8.674], [6.199, 8.6, 7.301], [1.042, 6.544, 6.15], [1.518, 5.007, 5.866], [0.704, 3.779, 6.586], [3.784, 9.689, 17.992], [4.119, 1.162, 18.1], [6.362, 6.516, 23.816], [9.862, 3.993, 23.626], [6.293, 3.839, 21.428], [8.112, 5.4, 24.108], [8.107, 9.28, 25.562], [4.577, 7.94, 21.764], [6.362, 3.991, 23.625], [7.867, 0.046, 15.947], [2.861, 6.515, 23.818], [9.702, 5.424, 20.183], [4.611, 5.401, 24.108], [1.11, 0.153, 24.094], [8.115, 6.841, 25.628], [4.751, 5.213, 21.956], [9.861, 1.272, 23.808], [0.373, 9.459, 15.655], [8.181, 10.225, 21.838], [6.613, 5.427, 20.093], [9.609, 2.519, 19.755], [4.609, 9.28, 25.566], [4.611, 6.84, 25.631], [1.156, 10.265, 22.021], [6.358, 9.244, 23.613], [4.61, 4.027, 25.578], [9.862, 6.518, 23.806], [4.609, 1.585, 25.623], [9.862, 9.246, 23.611], [6.362, 7.99, 25.199], [2.788, 9.093, 21.332], [6.524, 0.702, 20.516], [2.861, 9.241, 23.612], [4.699, 6.569, 20.328], [9.808, 3.828, 21.448], [0.98, 2.638, 21.415], [8.088, 5.099, 22.016], [1.11, 5.401, 24.107], [9.862, 7.988, 25.194], [1.112, 4.027, 25.579], [1.111, 1.584, 25.625], [1.072, 7.806, 21.43], [2.861, 7.99, 25.199], [2.86, 1.267, 23.807], [4.675, 2.646, 21.792], [4.986, 2.893, 17.611], [9.861, 2.734, 25.206], [6.361, 2.733, 25.205], [7.991, 2.607, 21.481], [1.102, 1.611, 19.581], [8.11, 4.026, 25.581], [2.135, 8.189, 14.555], [2.859, 3.991, 23.623], [4.42, 10.483, 21.945], [1.31, 4.287, 15.946], [4.609, 0.151, 24.093], [1.106, 6.839, 25.629], [6.361, 1.268, 23.81], [4.539, 1.227, 20.231], [2.86, 3.721, 21.546], [8.111, 1.584, 25.627], [10.009, 9.077, 21.563], [3.09, 5.171, 20.163], [1.316, 3.008, 18.155], [1.139, 5.107, 21.872], [1.11, 9.279, 25.565], [1.367, 6.238, 20.077], [8.111, 0.154, 24.093], [6.069, 1.741, 16.326], [9.197, 8.807, 17.738], [6.161, 9.326, 21.433], [2.861, 2.733, 25.203], [8.073, 0.763, 18.519], [8.392, 1.099, 20.189], [1.894, 9.139, 15.87], [2.805, 10.328, 15.905], [5.944, 4.57, 16.75], [5.673, 2.951, 19.441], [6.651, 7.793, 20.166], [0.098, 0.682, 17.718], [6.002, 7.053, 15.722], [2.226, 8.364, 17.14], [4.977, 6.042, 16.57], [8.262, 7.617, 22.152], [3.448, 6.191, 15.331], [9.988, 0.112, 20.18], [2.932, 2.409, 20.027], [3.083, 7.021, 14.113], [1.42, 3.882, 12.117], [9.322, 7.801, 19.946], [5.876, 0.055, 14.444], [5.539, 9.801, 16.807], [4.832, 9.584, 19.663], [4.36, 7.588, 13.506], [8.143, 6.642, 20.682], [9.493, 10.166, 16.844], [5.342, 2.041, 13.001], [1.767, 4.256, 17.34], [2.917, 7.64, 19.812], [3.414, 4.191, 17.374], [2.417, 10.39, 19.627], [6.262, 0.284, 15.875]]}, "structure_after_r2SCAN": {"cell_angstrom": [10.5, 10.5, 31.0], "elements": "O O Si O Si O O O O O Si Si O O O O O O O Si O O Si O O O O O Si O O O O Si O Si O Si O O Si O O O Si O O O Si O Si Si Si Si Si O O O O O O O O O Si Si Si Si O Si O Si Hf O O O Hf Hf O O O O O O Hf Hf O O O O O O O O O O O O O O O Hf Hf O O Hf Hf O O Hf Hf O O O Hf O O Hf Hf Hf O Hf O O O O O Hf O O Hf Hf O Hf O O O O Hf Hf O O Hf Hf O Mo P O O O O O O O Mo O O O O P O O O O O O Mo Mo O P O O O P", "tags": "000100110111100000111011001101010000010101100100101111111100111110000000112212212121222121111221222222112111122221221122112121122211211112121112111111111111111111111111111111", "positions_angstrom": [[3.497, 2.172, 6.466], [4.709, 10.22, 8.793], [0.591, 2.062, 8.828], [7.636, 2.667, 9.568], [2.102, 1.363, 6.476], [1.678, 7.81, 5.369], [0.737, 2.121, 10.411], [3.881, 3.991, 12.611], [9.574, 1.588, 8.485], [8.854, 0.419, 10.577], [6.863, 4.019, 9.94], [9.154, 5.255, 11.505], [5.607, 3.681, 10.871], [1.025, 2.388, 5.811], [9.637, 4.157, 6.559], [4.038, 8.484, 6.021], [7.383, 0.137, 8.435], [5.687, 0.768, 6.626], [4.867, 7.375, 10.924], [2.686, 4.805, 11.921], [10.174, 5.896, 10.39], [10.448, 8.305, 9.101], [4.816, 1.039, 9.838], [7.711, 5.058, 10.831], [1.365, 6.654, 7.749], [8.922, 6.267, 8.18], [8.342, 7.764, 10.424], [2.35, 7.839, 10.018], [2.509, 8.99, 6.127], [9.294, 9.194, 12.49], [2.26, 10.498, 5.601], [3.76, 1.762, 10.895], [4.19, 7.248, 8.397], [8.236, 1.189, 9.303], [9.948, 6.637, 5.834], [6.011, 10.142, 7.768], [7.526, 5.428, 6.14], [3.688, 6.926, 9.919], [5.747, 3.474, 6.541], [5.029, 9.725, 12.155], [4.978, 2.168, 7.081], [9.034, 6.462, 12.612], [9.525, 3.757, 11.97], [4.911, 2.234, 8.724], [9.001, 5.64, 6.688], [6.892, 7.952, 12.586], [5.216, 6.1, 6.501], [1.629, 1.094, 8.025], [0.262, 2.719, 11.826], [0.963, 3.523, 8.188], [5.35, 8.177, 12.227], [9.458, 7.065, 9.467], [6.039, 0.506, 12.58], [4.665, 2.8, 11.836], [8.423, 7.879, 12.054], [3.143, 5.457, 10.488], [2.406, 6.132, 12.92], [1.473, 5.186, 17.902], [6.573, 4.87, 8.594], [2.074, 9.091, 7.679], [7.652, 0.657, 12.844], [6.108, 0.863, 10.818], [10.248, 1.357, 12.621], [4.918, 6.472, 17.897], [9.056, 0.297, 12.156], [6.244, 4.941, 6.987], [4.938, 7.596, 7.029], [1.471, 7.997, 8.674], [6.199, 8.6, 7.301], [1.042, 6.544, 6.15], [1.518, 5.007, 5.866], [0.704, 3.779, 6.586], [3.819, 9.362, 17.784], [4.212, 0.835, 17.905], [6.481, 6.13, 23.566], [9.981, 3.607, 23.376], [6.407, 3.486, 21.176], [8.231, 5.014, 23.858], [8.226, 8.893, 25.312], [4.691, 7.578, 21.519], [6.481, 3.605, 23.374], [7.898, -0.407, 15.758], [2.98, 6.129, 23.567], [9.826, 5.082, 19.942], [4.73, 5.015, 23.858], [1.229, -0.233, 23.844], [8.234, 6.454, 25.378], [4.864, 4.847, 21.699], [9.98, 0.886, 23.558], [0.407, 9.305, 15.442], [8.29, 9.864, 21.581], [6.74, 5.076, 19.84], [9.699, 2.157, 19.503], [4.728, 8.894, 25.316], [4.73, 6.454, 25.381], [1.276, 9.884, 21.781], [6.478, 8.858, 23.362], [4.729, 3.64, 25.327], [9.981, 6.132, 23.556], [4.728, 1.199, 25.372], [9.981, 8.86, 23.36], [6.481, 7.604, 24.948], [2.91, 8.738, 21.068], [6.669, 0.324, 20.213], [2.98, 8.855, 23.362], [4.82, 6.213, 20.077], [9.922, 3.471, 21.19], [1.079, 2.289, 21.169], [8.204, 4.729, 21.758], [1.229, 5.015, 23.857], [9.981, 7.602, 24.943], [1.231, 3.641, 25.329], [1.23, 1.198, 25.374], [1.193, 7.447, 21.141], [2.98, 7.604, 24.949], [2.979, 0.881, 23.556], [4.807, 2.29, 21.562], [5.078, 2.557, 17.378], [9.98, 2.348, 24.956], [6.48, 2.347, 24.954], [8.092, 2.228, 21.227], [1.206, 1.255, 19.333], [8.229, 3.64, 25.33], [2.184, 8.035, 14.408], [2.978, 3.605, 23.373], [4.547, 10.129, 21.709], [1.397, 3.894, 15.699], [4.728, -0.235, 23.842], [1.225, 6.453, 25.378], [6.48, 0.882, 23.56], [4.677, 0.891, 20.002], [2.973, 3.362, 21.302], [8.23, 1.198, 25.376], [10.132, 8.695, 21.32], [3.201, 4.801, 19.906], [1.431, 2.705, 17.963], [1.258, 4.743, 21.618], [1.229, 8.893, 25.314], [1.491, 5.877, 19.804], [8.23, -0.232, 23.843], [6.219, 1.368, 16.209], [9.4, 8.395, 17.457], [6.265, 8.95, 21.181], [2.98, 2.347, 24.952], [8.287, 0.323, 18.237], [8.507, 0.728, 19.954], [1.895, 8.968, 15.708], [2.839, 10.132, 15.792], [6.027, 4.193, 16.46], [5.78, 2.626, 19.205], [6.754, 7.448, 19.925], [0.261, 0.301, 17.588], [6.157, 6.699, 15.496], [2.207, 8.134, 16.951], [5.104, 5.7, 16.322], [8.37, 7.23, 21.923], [3.517, 6.024, 15.194], [10.108, -0.219, 19.998], [3.038, 2.015, 19.833], [3.163, 6.899, 13.997], [1.462, 3.796, 12.108], [9.402, 7.48, 19.703], [5.881, -0.217, 14.284], [5.575, 9.432, 16.604], [4.901, 9.249, 19.454], [4.444, 7.519, 13.467], [8.257, 6.282, 20.435], [9.524, 9.883, 16.746], [5.321, 1.916, 13.009], [1.871, 3.914, 17.083], [3.054, 7.278, 19.548], [3.509, 3.857, 17.118], [2.484, 10.017, 19.388], [6.335, -0.08, 15.708]]}, "run_times": ["melt and quench of 2 cells with the learned potential PET-MAD, 64 runs (174 atoms): 2,265 to 5,448 s each on 4 vCPUs (AMD EPYC, Intel Xeon).", "r²SCAN relaxation, 127 runs (174 atoms): 117 to 1,138 s each on 16 vCPUs (AMD EPYC, Intel Xeon).", "HSE06 single point, 4 runs (174 atoms): 547 to 857 s each on 16 vCPUs (AMD EPYC)."]}